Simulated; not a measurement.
{"formula": "C17H14Cl2O4", "space_group": "P-1", "property": "Bader charges", "method": {"name": "r²SCAN+rVV10, with Bader's analysis of the density", "program": "our DFT code", "known_error": "In our tests on over 100 crystals, our DFT code's and VASP's mean charges of an element differed by 0.01 e in the median, and by about 0.3 e at most, in perchlorates, where our DFT code's match a calculation with all the electrons."}, "notes": ["Sites are numbered by element in the order of the structure's list, and are given only where an element's atoms differ by 0.05 e or more.", "A Bader charge is not an oxidation state: in a salt it's usually smaller, and in an alloy it also counts how the atoms share the space.", "Our own script averages the atoms' charges, and gives any maximum of the density on a bond between two like atoms of a non-metal or metalloid to those atoms.", "The remaining notes are on the crystal's structure and ground state.", "In a crystal of molecules, the gap in r²SCAN+rVV10 was typically 35 to 45% narrower than by G₀W₀ in our tests."], "values": {"mean_charges_e": {"C": 0.26, "H": 0.05, "O": -1.19, "Cl": -0.19}, "charges_of_unlike_sites_e": {"C1": 0.34, "C2": -0.01, "C3": 1.92, "C4": 0.02, "C5": 1.9, "C6": -0.04, "C7": 0.02, "C8": -0.03, "C9": 0.35, "C10": 0.0, "C11": -0.01, "C12": -0.02, "C13": 0.0, "C14": -0.02, "C15": 0.09, "C16": -0.03, "C17": -0.03, "H1": 0.08, "H2": 0.09, "H3": 0.09, "H4": 0.06, "H5": 0.07, "H6": 0.02, "H7": 0.06, "H8": 0.02, "H9": 0.02, "H10": 0.02, "H11": 0.07, "H12": 0.07, "H13": 0.01, "H14": 0.01}, "mean_basin_volumes_Å3": {"C": 9.5, "H": 6.5, "O": 15.5, "Cl": 30.6}}, "structure": {"cell": {"a": 8.158, "b": 8.243, "c": 11.901, "alpha": 96.17, "beta": 105.11, "gamma": 95.36}, "sites": [["C", "2i", 0.0209, 0.2904, 0.3509], ["C", "2i", 0.0356, 0.458, 0.347], ["C", "2i", 0.1227, 0.8358, 0.5289], ["C", "2i", 0.1413, 0.1943, 0.3288], ["C", "2i", 0.1582, 0.0864, 0.9469], ["C", "2i", 0.1761, 0.53, 0.3168], ["C", "2i", 0.1903, 0.6849, 0.9854], ["C", "2i", 0.2509, 0.5833, 0.0686], ["C", "2i", 0.2663, 0.8462, 0.0039], ["C", "2i", 0.281, 0.2692, 0.299], ["C", "2i", 0.2992, 0.4367, 0.2904], ["C", "2i", 0.3848, 0.6412, 0.1695], ["C", "2i", 0.4001, 0.9079, 0.1016], ["C", "2i", 0.4212, 0.3906, 0.6299], ["C", "2i", 0.4501, 0.5222, 0.2563], ["C", "2i", 0.4581, 0.8043, 0.1844], ["C", "2i", 0.4582, 0.5993, 0.805], ["H", "2i", 0.0621, 0.4709, 0.635], ["H", "2i", 0.0861, 0.6409, 0.9075], ["H", "2i", 0.1243, 0.0633, 0.3321], ["H", "2i", 0.1879, 0.6607, 0.3108], ["H", "2i", 0.1922, 0.4564, 0.0548], ["H", "2i", 0.3075, 0.329, 0.6471], ["H", "2i", 0.3731, 0.1927, 0.2789], ["H", "2i", 0.3562, 0.5305, 0.8308], ["H", "2i", 0.3802, 0.4811, 0.5711], ["H", "2i", 0.3999, 0.6842, 0.7467], ["H", "2i", 0.4587, 0.0342, 0.1135], ["H", "2i", 0.4372, 0.1466, 0.7394], ["H", "2i", 0.4545, 0.3302, 0.1156], ["H", "2i", 0.4777, 0.2994, 0.5835], ["O", "2i", 0.0016, 0.8295, 0.4464], ["O", "2i", 0.1325, 0.7842, 0.6315], ["O", "2i", 0.1473, 0.1406, 0.0411], ["O", "2i", 0.2089, 0.9443, 0.9146], ["Cl", "2i", 0.1067, 0.1915, 0.8244], ["Cl", "2i", 0.3302, 0.9189, 0.5302]], "relaxed_in": "r²SCAN+rVV10", "starting_structure": "a measured one from the Crystallography Open Database"}, "ground_state": {"method": "r²SCAN+rVV10", "program": "our DFT code", "energy_above_hull_meV_per_atom": 235, "magnetic_order": "none"}, "run_times": {"this_property": ["Our DFT code, r²SCAN+rVV10 single point with Bader charges (74 atoms, 72 k-points): 53 s on 16 vCPUs (AMD EPYC)."]}}